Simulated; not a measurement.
{"property": "formation energy and charge levels of a defect in a 2D semiconductor or insulator", "host": "monolayer WS₂ (2H)", "formula": "WS2", "defect": "Zr on a site of W", "symbol": "Zr_W", "series": ["Atoms on a site of W, in monolayer WS₂, with what is put in changing", "Monolayers with Zr on the site of a cation, with the host changing", "Zr_W in monolayer WS₂, with the biaxial strain changing"], "method": "Plane-wave PAW DFT in our DFT code, on a free-standing monolayer that repeats only in its plane, with no symmetry and no vibrations. r²SCAN+rVV10 made 60 rough relaxations in a cell of 48 sites at one k-point, from different sites, remade bonds, random moves and net spins, and from the lowest neutral shapes among 120 relaxations in the learned potential PET-MAD and in another. r²SCAN+rVV10 relaxed the lowest few at each charge in the main cell of 108 sites at Γ, and HSE06, which has no dispersion here, relaxed the lowest few of those, and each charge's shape at the next. r²SCAN+rVV10 also tried HSE06's lowest. rev-vdW-DF2 relaxed only r²SCAN+rVV10's lowest, or failing that HSE06's. Each of these three functionals has its own lattice, which is held. Forces were brought under 0.025 eV/Å. The charges from −2 to +2 were tried. The screened hybrid is a single point on HSE06's structure. It is r²SCAN with a share of exact exchange that follows the sheet's calculated screening, from 7% at short range to 100% at long range. Spin–orbit coupling is only in the values that name it, which are single points with any moment along the normal. Each listed charge's lowest state in the main cell was tested by our DFT code's search for lower electronic states. A charged cell is corrected to a lone defect by our own form of the dielectric-slab correction (after Komsa and others, Phys. Rev. X 4, 031044), with r²SCAN+rVV10's static polarisabilities and the far atoms' potentials.", "lab_check_and_known_error": "This kind missed its lab check for levels, sites and ionisation energies, and passed it for the type of doping. The levels were measured by tunnelling in Mo and W dichalcogenides on substrates, while these sheets are free, and are themselves uncertain by 0.1 to 0.35 eV. With spin–orbit shifts added, HSE06's one-electron levels missed 21 measured depths by 0.30 eV on average (14% of the gap, against a mark of 10%), mostly by being shallower, and ordered 87% of clearly different pairs rightly. Its charge transition levels missed 12 by 0.29 eV (15%), the screened hybrid's by 0.27 (14%), and both ordered only 55% rightly. HSE06 had the measured type of doping in 24 of 26 cases, and the site, shape or spin in 10 of 14, some of them measured on thicker crystals, and two hosts' ionisation energies missed by 3% on average. Before doubtful measurements were set aside those were 25 of 29, 10 of 15 and, for three hosts, 6%. No formation energy was checked against a measurement. In r²SCAN+rVV10, and mostly in Mo and W dichalcogenides, a cell about twice as large moved formation energies and levels by 0.02 eV on average (under 1% of the mean energy or gap), though a shallow carrier's can move by 0.2. In that functional VASP repeated 49 formation energies to 0.02 eV on average (0.7% of their mean size), and 99 levels to under 0.01 eV (0.3% of the gap). In 59 cases from across this kind, a search with three times the starts found an HSE06 state that was over 0.1 eV lower (4% of a typical gap) at 10 of 195 charges, by up to 0.85 eV, though at none in a Mo or W dichalcogenide.", "definitions": "A defect counts as named while its guests stay near their sites and no other atom leaves its own by most of a bond. Other defects of the same atoms, such as swaps, weren't searched in full. Charge transition levels are thermodynamic, between the lowest shapes and spins found at each charge, and include the weakly screened energy of charging a sheet in vacuum. Of the band gaps, only the screened hybrid's and G₀W₀'s have that energy too, so a level just beyond another method's edge (a negative depth) can be inside a free sheet's gap. The screened hybrid's depths can be a few tenths of an eV too large, as its gap is mostly wider than G₀W₀'s and lacks spin–orbit coupling. A substrate or a dielectric would narrow the gap, and make donors and acceptors shallower. A carrier spreads over the cell if its mean weight on the outer half of the atoms is over 60% of that on all. A charge that is only such a carrier isn't counted, and a method that doesn't hold a charge has no value for its levels. A defect that is positive at mid-gap acts as a donor, and one that is negative as an acceptor, while a neutral one may still be a deep trap. There two charges are given where a level lies within 0.1 eV, and a neutral defect's spread carrier counts as given up. The screening length is 2π times the in-plane polarisability. One-electron levels are Kohn–Sham eigenvalues above that method's valence band, aligned by the far atoms with no charge correction. They're among the ten bands on either side of the last filled one, less those that spread over the cell. Without spin or spin–orbit coupling each holds two electrons. HSE06's solid reservoirs have r²SCAN+rVV10's cells, which are scaled to its own minimum unless they hold layers, chains or molecules. In a limit that is rich in one of the host's elements, the monolayer sets the other's, and no further compound is considered. A method in which the monolayer is unstable against its elements has no such limits. Heights count from the bent sheet, and nearest atoms are in Å from the defect's middle, with z along the normal. Moments are Hirshfeld's. A small v is a vacancy.", "notes": ["Zr_W(+1) has another spin within 0.05 eV in HSE06, so its spin is undecided.", "Zr_W(0) has another spin within 0.05 eV in HSE06, so its spin is undecided.", "Zr_W(0) has opposed moments in HSE06, which favours them, so it may be a broken-symmetry stand-in for the true spin state. Its largest moment is 0.2 μB there, and 0.0 in r²SCAN+rVV10, where a search found a state only 4 meV lower, probably with moments.", "In HSE06 the level to the charge +2 lies well inside the valence band, and isn't listed."], "host_values": {"lattice_constants_Å": {"HSE06": [3.159], "r²SCAN+rVV10": [3.17], "rev-vdW-DF2": [3.173]}, "bonds_in_HSE06_Å": {"W–S": [2.4]}, "band_gap_eV": {"HSE06": 2.36, "screened hybrid": 2.93, "r²SCAN+rVV10": 1.97, "rev-vdW-DF2": 1.86, "r²SCAN+rVV10 with spin–orbit coupling": 1.71, "G₀W₀ from r²SCAN, on HSE06's structure": 2.7}, "valence_band_from_the_vacuum_eV": {"HSE06": -6.11, "screened hybrid": -6.43, "r²SCAN+rVV10": -5.95, "rev-vdW-DF2": -5.93, "r²SCAN+rVV10 with spin–orbit coupling": -5.72}, "static_screening_length_in_r²SCAN+rVV10_Å": 37.7, "formation_energy_eV_per_formula_unit": {"HSE06": -2.74, "r²SCAN+rVV10": -2.55, "rev-vdW-DF2": -2.49}}, "formation_energy_when_neutral_eV": {"from hcp Zr and bcc W": {"HSE06": -0.39, "r²SCAN+rVV10": -0.64, "rev-vdW-DF2": -0.43}, "on the two limits": "They are lower bounds, since a guest's own compounds with the host's elements may form first, which can raise them by several eV.", "W-rich, with Zr from hcp Zr": {"HSE06": -0.39, "r²SCAN+rVV10": -0.64, "rev-vdW-DF2": -0.43}, "S-rich, with Zr from hcp Zr": {"HSE06": -3.13, "r²SCAN+rVV10": -3.19, "rev-vdW-DF2": -2.92}}, "charge_with_the_Fermi_level_at_mid_gap": {"HSE06": "-1", "screened hybrid": "-1", "r²SCAN+rVV10": "-1", "rev-vdW-DF2": "-1"}, "charges_stable_within_the_gap": {"HSE06": [0, -1, -2], "screened hybrid": [1, 0, -1, -2]}, "charge_transition_levels": [{"transition": "(+1/0)", "caution": "Some of these results are doubtful; see the notes after them.", "from_the_vacuum_eV": {"HSE06": -6.22, "screened hybrid": -6.22, "r²SCAN+rVV10": -6.15, "r²SCAN+rVV10 with spin–orbit coupling": -5.95}, "above_the_valence_band_eV": {"HSE06": -0.1, "screened hybrid": 0.21, "r²SCAN+rVV10": -0.2, "r²SCAN+rVV10 with spin–orbit coupling": -0.23}, "below_the_conduction_band_eV": {"HSE06": 2.47, "screened hybrid": 2.71, "r²SCAN+rVV10": 2.17, "r²SCAN+rVV10 with spin–orbit coupling": 1.94}, "notes_on_the_results": {"caution": ["The defect overlaps its images, so this value depends on the cell's size. In r²SCAN+rVV10 it moves by -0.17 eV from Γ to the zone's boundary."]}}, {"transition": "(0/-1)", "from_the_vacuum_eV": {"HSE06": -5.29, "screened hybrid": -5.3, "r²SCAN+rVV10": -5.27, "rev-vdW-DF2": -5.31, "r²SCAN+rVV10 with spin–orbit coupling": -5.25}, "above_the_valence_band_eV": {"HSE06": 0.82, "screened hybrid": 1.13, "r²SCAN+rVV10": 0.69, "rev-vdW-DF2": 0.62, "r²SCAN+rVV10 with spin–orbit coupling": 0.47}, "below_the_conduction_band_eV": {"HSE06": 1.54, "screened hybrid": 1.8, "r²SCAN+rVV10": 1.29, "rev-vdW-DF2": 1.24, "r²SCAN+rVV10 with spin–orbit coupling": 1.24}}, {"transition": "(-1/-2)", "from_the_vacuum_eV": {"HSE06": -4.25, "screened hybrid": -4.25, "r²SCAN+rVV10": -4.19, "rev-vdW-DF2": -4.26, "r²SCAN+rVV10 with spin–orbit coupling": -4.18}, "above_the_valence_band_eV": {"HSE06": 1.87, "screened hybrid": 2.19, "r²SCAN+rVV10": 1.76, "rev-vdW-DF2": 1.67, "r²SCAN+rVV10 with spin–orbit coupling": 1.54}, "below_the_conduction_band_eV": {"HSE06": 0.5, "screened hybrid": 0.74, "r²SCAN+rVV10": 0.21, "rev-vdW-DF2": 0.2, "r²SCAN+rVV10 with spin–orbit coupling": 0.17}}], "agreement_of_the_methods": "HSE06, r²SCAN+rVV10 and rev-vdW-DF2 agree on the sign of the formation energy from the elements, and span 0.25 eV, or 39% of the largest. HSE06, screened hybrid, r²SCAN+rVV10 and rev-vdW-DF2 agree on its charge at mid-gap. From the vacuum, the 3 functionals' (+1/0) levels span 0.07 eV, or 3% of HSE06's gap. From the vacuum, the 4 functionals' (0/-1) levels span 0.04 eV, or 2% of HSE06's gap. From the vacuum, the 4 functionals' (-1/-2) levels span 0.07 eV, or 3% of HSE06's gap.", "states": [{"charge": 1, "method": "HSE06", "net_spin_μB": 1, "structure": "One Zr lies on a site of W, with 6 S at 2.52 Å and 6 W at 3.25 Å.", "largest_moments_μB": ["W 0.25", "W 0.25", "W -0.23", "W -0.23", "W 0.22", "W 0.22", "Zr 0.11"], "Bader_charges_e": ["Zr +1.94"], "one_electron_levels_in_the_gap_eV": {"HSE06": ["0.55: up, empty, 51% on W, 37% on S, 12% on Zr", "0.42: down, empty, 61% on W, 31% on S, 8% on Zr", "0.66: down, empty, 48% on W, 39% on S, 13% on Zr"], "r²SCAN+rVV10 with spin–orbit coupling": ["0.02: filled", "0.10 (×2): empty", "0.24: empty"]}, "charge_correction_eV": 0.75, "nearest_atoms": ["Zr 0.00 0.00 0.00", "S 1.69 -0.98 1.57", "S 1.69 -0.98 -1.57", "S -1.71 -0.98 1.57", "S -0.01 1.97 1.57", "S -0.01 1.97 -1.57", "S -1.71 -0.98 -1.57", "W -3.25 -0.03 0.00", "W -1.60 2.83 0.00", "W -1.66 -2.79 0.00", "W 1.58 2.83 0.00", "W 1.65 -2.80 0.00", "W 3.25 -0.03 0.00"], "next_states_found": [{"higher_by_eV": {"HSE06": 0.01}, "net_spin_μB": 3, "structure": "One Zr lies on a site of W, with 6 S at 2.51 Å and 6 W at 3.25 Å."}]}, {"charge": 0, "method": "HSE06", "net_spin_μB": 0, "structure": "One Zr lies on a site of W, with 6 S at 2.50 (×4) and 2.52 (×2) Å and 6 W at 3.20 (×2), 3.24 (×2) and 3.26 (×2) Å.", "largest_moments_μB": ["W -0.25", "W 0.25", "W -0.20", "W 0.19"], "Bader_charges_e": ["Zr +1.92"], "one_electron_levels_in_the_gap_eV": {"HSE06": ["0.11: up, filled, 63% on W, 32% on S, 6% on Zr", "0.68: up, empty, 50% on W, 38% on S, 12% on Zr", "0.11: down, filled, 63% on W, 32% on S, 6% on Zr", "0.67: down, empty, 50% on W, 38% on S, 12% on Zr"], "r²SCAN+rVV10 with spin–orbit coupling": ["0.11 (×2): empty"]}, "nearest_atoms": ["Zr 0.00 0.00 0.00", "S -1.72 -0.99 1.56", "S -0.03 1.95 1.57", "S -0.03 1.95 -1.58", "S 1.67 -1.00 1.57", "S 1.67 -1.00 -1.57", "S -1.72 -0.99 -1.56", "W 1.58 2.77 0.00", "W 3.20 -0.02 0.00", "W -1.61 2.81 0.00", "W 1.63 -2.80 0.00", "W -3.26 -0.05 0.00", "W -1.67 -2.80 0.00"], "next_states_found": [{"higher_by_eV": {"HSE06": 0.03}, "net_spin_μB": 2, "structure": "One Zr lies on a site of W, with 6 S at 2.51 (×4) and 2.53 (×2) Å and 6 W at 3.19 (×2), 3.24 (×2) and 3.27 (×2) Å."}]}, {"charge": -1, "method": "HSE06", "net_spin_μB": 1, "structure": "One Zr lies on a site of W, with 6 S at 2.51 Å and 6 W at 3.21 (×4) and 3.23 (×2) Å.", "largest_moments_μB": ["Zr 0.14", "W 0.12", "W 0.12", "W 0.09", "W 0.09", "W 0.07", "W 0.07"], "Bader_charges_e": ["Zr +1.89"], "one_electron_levels_in_the_gap_eV": {"HSE06": ["0.16: up, filled, 65% on W, 30% on S", "0.26: up, filled, 46% on W, 42% on S, 12% on Zr", "0.28 (×2): down, filled, 62% on W, 31% on S, 7% on Zr", "0.85: down, empty, 46% on W, 42% on S, 12% on Zr"], "r²SCAN+rVV10 with spin–orbit coupling": ["0.10: filled", "0.21: filled", "0.36: empty"]}, "charge_correction_eV": 0.79, "nearest_atoms": ["Zr 0.00 0.00 0.00", "S 1.68 -0.97 1.58", "S 1.68 -0.97 -1.58", "S -1.70 -0.97 -1.58", "S -0.01 1.96 -1.58", "S -1.70 -0.97 1.58", "S -0.01 1.96 1.58", "W 3.21 -0.01 0.00", "W 1.61 -2.77 0.00", "W 1.58 2.80 0.00", "W -1.63 -2.77 0.00", "W -1.60 2.81 0.00", "W -3.23 -0.02 0.00"]}, {"charge": -2, "method": "HSE06", "net_spin_μB": 0, "structure": "One Zr lies on a site of W, with 6 S at 2.51 Å and 6 W at 3.20 Å.", "Bader_charges_e": ["Zr +1.87"], "one_electron_levels_in_the_gap_eV": {"HSE06": ["0.35 (×2): filled, 61% on W, 32% on S, 6% on Zr", "0.56: filled, 46% on W, 41% on S, 12% on Zr"], "r²SCAN+rVV10 with spin–orbit coupling": ["0.00 (×2): filled", "0.30 (×2): filled", "0.39 (×2): filled"]}, "charge_correction_eV": 3.2, "nearest_atoms": ["Zr 0.00 0.00 0.00", "S -1.67 -0.96 1.60", "S 0.00 1.93 1.60", "S 0.00 1.93 -1.60", "S 1.67 -0.97 1.60", "S 1.67 -0.96 -1.60", "S -1.67 -0.96 -1.60", "W 1.61 -2.77 0.00", "W 3.20 -0.01 0.00", "W 1.59 2.78 0.00", "W -3.20 -0.01 0.00", "W -1.61 -2.77 0.00", "W -1.59 2.78 0.00"]}], "run_times": ["r²SCAN+rVV10 single point in our DFT code (48 atoms): 13 s on 4 vCPUs (AMD EPYC).", "r²SCAN+rVV10 rough relaxations of the search, up to eight in turn, in our DFT code, 16 runs (48 atoms): 40 to 1,458 s each on 4 vCPUs (AMD EPYC, Intel Xeon).", "relaxations with a learned potential, and not DFT (48 atoms): 7 s on one shared H100.", "relaxations with the learned potential PET-MAD, and not DFT (48 atoms): 87 s on 16 vCPUs (AMD EPYC).", "r²SCAN+rVV10 single point in our DFT code, 6 runs (108 atoms): 21 to 71 s each on 16 vCPUs (AMD EPYC).", "r²SCAN+rVV10 relaxation in our DFT code, 8 runs (108 atoms): 38 to 183 s each on 16 vCPUs (AMD EPYC, Intel Xeon).", "HSE06 single point in our DFT code (108 atoms): 15 s on one H200.", "HSE06 relaxation in our DFT code, 7 runs (108 atoms): 13 to 16 s each on one H200.", "HSE06 relaxation in our DFT code, 2 runs (108 atoms): 11 to 16 s each on one H100.", "HSE06 search for a lower electronic state in our DFT code, 2 runs (108 atoms): 41 to 187 s each on one H100.", "screened hybrid single point in our DFT code (108 atoms): 20 s on one H200.", "screened hybrid single point with a search for a lower electronic state in our DFT code (108 atoms): 37 s on one H100.", "rev-vdW-DF2 single point in our DFT code (108 atoms): 19 s on 16 vCPUs (AMD EPYC).", "rev-vdW-DF2 relaxation with a search for a lower electronic state in our DFT code, 5 runs (108 atoms): 32 to 171 s each on 16 vCPUs (AMD EPYC, Intel Xeon).", "HSE06 search for a lower electronic state in our DFT code, 3 runs (108 atoms): 27 to 29 s each on one H200.", "r²SCAN+rVV10 search for a lower electronic state in our DFT code, 4 runs (108 atoms): 134 to 784 s each on 16 vCPUs (AMD EPYC).", "screened hybrid single point with a search for a lower electronic state in our DFT code, 4 runs (108 atoms): 30 to 79 s each on one H200.", "r²SCAN+rVV10 spin–orbit single point in our DFT code (108 atoms): 9 s on one H200.", "r²SCAN+rVV10 spin–orbit single point with a search for a lower electronic state in our DFT code, 3 runs (108 atoms): 16 to 30 s each on one H200.", "r²SCAN+rVV10 spin–orbit single point with a search for a lower electronic state in our DFT code (108 atoms): 15 s on one H100."]}